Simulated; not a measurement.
{"material": "Pmc2₁ ScAlN₂(110) on Fm-3m Pd(110)", "what": "A dielectric film's permittivity, and the inverse capacitance of its ideal interface, calculated in r²SCAN+rVV10", "check_against_measurements": "The interface capacitance from this method failed its check against measurements, so it is only an ideal, abrupt interface's and shouldn't be taken for a real device's. On six measured capacitors it did worse than guessing, being about 60 m²/F too low for two of amorphous Al₂O₃, for which sapphire stood in, and from 7 too low to 9 too high for the others. The permittivities were far better than guessing, but also missed the bars that were set beforehand: the static one through a few crystals with soft modes, and the electronic one narrowly.", "cell": {"method": "Both lattices are from r²SCAN+rVV10 in VASP, and the electrode is strained to fit the film. This is the pair's smallest fit, whose faces needn't be those that would grow. The learned potential PET-MAD, with D3's dispersion, relaxed 32 placings and chose the endings and how the two lie. r²SCAN+rVV10 in our DFT code then relaxed the stack to 0.01 eV/Å, within any symmetry that it nearly had, and with the electrode's last 3 Å held where that potential left it. The DFT runs have no spin. It wasn't searched for unstable modes, and nothing tests whether the two would react.", "film": {"bulk_lattice_lengths_A": [3.322, 5.916, 4.934], "atoms": 64, "thickness_between_outer_atoms_A": 21.4, "plane_at_the_interface_before_relaxing": "2 N and 1 Al and 1 Sc"}, "electrode": {"bulk_lattice_lengths_A": [3.897, 3.897, 3.897], "atoms": 21, "thickness_between_outer_atoms_A": 8.0, "plane_at_the_interface_before_relaxing": "3 Pd", "strain_in_the_plane": "+3.4% and +0.5%"}, "shortest_distance_across": "2.07 Å, from the electrode's Pd to the film's N"}, "warnings": ["The film is one ordered cell that stands in for an alloy, and its face is named on that cell's axes."], "definitions": "The permittivity is along the film's normal. For a film of thickness t, 1/C per area is t/(ε ε₀) plus this one interface's inverse capacitance, and a capacitor's other interface adds its own. t counts from where the film would begin if all its atoms had the density of its middle, and each Å by which that plane is moved into the film adds 11.29/ε m²/F. A negative value only means that the film acts thinner than t. The added oxide thickness is the same quantity in Å of SiO₂. The electrode's imperfect screening is included. A small part of that, the Fermi level's rise within its bands, was worked out from its levels outside the program. Here t counts from 0.84 Å above the electrode's highest atom. Our DFT code's own output counts t from the input's dielectric_boundary, midway between the two sides, and lacks that small part, so it prints another value.", "with_relaxed_ions": {"method": "r²SCAN+rVV10, on 5×4 k-points with 0.15 eV of Gaussian smearing. A charged sheet over the film draws in 3×10¹² electrons per cm², and the values come from a straight line through the potential's change in the film. The ions relax in its field, at 0 K, with the film free along its normal and in shear but clamped in its plane. Constant forces cancel those that the first relaxation left.", "program": "Our DFT code (PAW, 500 eV)", "known_error": "The permittivity was a median of 4% from measurements at room temperature, on 39 crystals, but four of the five measured above 30 came out 18 to 110% too high. The inverse capacitance failed its check, and in trials on about 40 stacks a thicker film, a tighter relaxation or an electrode's finer k-mesh moved it by up to 0.8 m²/F, but for one that then fell into another structure.", "errors_from_the_lines_bend_and_any_leak_alone": {"permittivity": 0.04, "inverse_capacitance_m2_per_F": 0.05}, "static_permittivity": 10.3, "inverse_interface_capacitance_m2_per_F": -0.6, "added_oxide_thickness_A": -0.2}, "with_frozen_ions": {"method": "r²SCAN+rVV10, on 5×4 k-points with 0.15 eV of Gaussian smearing. A charged sheet over the film draws in 3×10¹² electrons per cm², and the values come from a straight line through the potential's change in the film. The ions are frozen.", "program": "Our DFT code (PAW, 500 eV)", "known_error": "The permittivity was 5% too high on average, against 36 measured crystals. This inverse capacitance wasn't compared with measurements. A k-mesh twice as fine moved it by up to 0.3 m²/F on ten electrodes. VASP repeated it within 0.5 on five of the six stacks that had a value in both codes.", "errors_from_the_lines_bend_and_any_leak_alone": {"permittivity": 0.005, "inverse_capacitance_m2_per_F": 0.02}, "electronic_permittivity": 5.37, "inverse_interface_capacitance_m2_per_F": -1.3, "added_oxide_thickness_A": -0.4}, "bulk_crystal": {"method": "The dielectric response of the film's bulk crystal in r²SCAN+rVV10, along the film's normal, at 0 K and in a fixed cell", "program": "our DFT code", "known_error": "Against measurements, the electronic value was 5% too high on average (41 crystals). The static one was a median of 5% off (43), but up to 60% too high where a mode is soft, and over three times too high in rutile.", "pressure_at_this_lattice_GPa": -0.7, "static_permittivity": 10.3, "electronic_permittivity": 5.37}, "structure": {"about": "As relaxed above. The first 64 atoms are the film's.", "cell_in_the_plane_A": [[4.934, 0.0], [0.0, 6.784]], "symbols": "N Sc Al N N Al Sc N N Sc Al N N Al Sc N N Sc Al N N Al Sc N N Sc Al N N Al Sc N N Sc Al N N Al Sc N N Sc Al N N Al Sc N N Sc Al N N Al Sc N N Sc Al N N Al Sc N Pd Pd Pd Pd Pd Pd Pd Pd Pd Pd Pd Pd Pd Pd Pd Pd Pd Pd Pd Pd Pd", "positions_A": "4.45 3.04 36.87; 2.49 2.98 37.05; 2.63 6.32 36.57; 4.37 6.22 36.92; 1.90 4.72 36.12; 0.01 4.67 36.08; 4.89 1.19 36.06; 2.12 1.21 35.96; 4.57 4.68 34.12; 2.42 4.59 34.10; 2.53 1.18 34.04; 4.40 1.06 34.03; 1.94 6.38 33.23; 0.05 6.30 33.16; 4.89 2.82 33.13; 2.12 2.78 33.07; 4.59 6.31 31.25; 2.43 6.27 31.24; 2.53 2.79 31.17; 4.41 2.69 31.13; 1.94 1.24 30.32; 0.06 1.15 30.26; 4.90 4.46 30.23; 2.12 4.42 30.20; 4.59 1.16 28.36; 2.43 1.12 28.34; 2.53 4.43 28.30; 4.41 4.33 28.25; 1.94 2.88 27.43; 0.06 2.78 27.37; 4.90 6.09 27.34; 2.12 6.05 27.31; 4.59 2.80 25.47; 2.43 2.76 25.45; 2.53 6.06 25.41; 4.41 5.96 25.36; 1.94 4.52 24.53; 0.06 4.42 24.48; 4.90 0.95 24.45; 2.12 0.90 24.43; 4.59 4.43 22.58; 2.43 4.39 22.55; 2.53 0.91 22.53; 4.41 0.82 22.48; 1.94 6.16 21.64; 0.06 6.06 21.60; 4.90 2.58 21.56; 2.12 2.53 21.54; 4.58 6.08 19.71; 2.42 6.05 19.65; 2.52 2.54 19.64; 4.40 2.46 19.57; 1.94 1.03 18.72; 0.06 0.90 18.73; 4.89 4.25 18.70; 2.10 4.17 18.69; 4.56 0.87 16.84; 2.40 0.92 16.68; 2.49 4.20 16.81; 4.36 4.14 16.72; 1.86 2.73 15.85; 0.01 2.53 16.04; 4.89 5.85 15.66; 2.02 5.81 15.99; 2.69 5.76 6.00; 0.22 5.76 7.21; 2.69 5.76 8.62; 0.23 5.76 9.98; 2.68 5.76 11.35; 0.17 5.74 12.75; 2.59 5.75 14.00; 4.33 1.23 6.00; 1.86 1.24 7.21; 4.33 1.24 8.62; 1.87 1.24 9.96; 4.32 1.24 11.27; 1.81 1.20 12.67; 4.23 1.26 13.94; 1.04 3.50 6.00; 3.51 3.50 7.21; 1.04 3.50 8.62; 3.51 3.51 9.96; 1.06 3.51 11.33; 3.57 3.51 12.68; 1.19 3.40 13.98"}, "run_times": ["structure search with the learned potential PET-MAD and D3 (85 atoms): 148 s on 16 vCPUs (AMD EPYC).", "r²SCAN+rVV10 relaxation of the stack in our DFT code (85 atoms): 165 s on 16 vCPUs (AMD EPYC).", "r²SCAN+rVV10 gating of the stack with frozen ions in our DFT code (85 atoms): 333 s on 16 vCPUs (AMD EPYC).", "r²SCAN+rVV10 gating of the stack with relaxed ions in our DFT code (85 atoms): 994 s on 32 vCPUs (AMD EPYC).", "r²SCAN+rVV10 dielectric response of the bulk crystal in our DFT code (8 atoms): 21 s on 16 vCPUs (AMD EPYC)."]}